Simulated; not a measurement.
{"formula": "MgCO3", "space_group": "P321", "property": "band gap", "method": {"name": "HSE06, without phonons or spin–orbit coupling, but for the values that name the coupling", "program": "dft"}, "notes": ["HSE06's band edges were sought on its k-mesh, at points where the ground state's bands lie at or near their edges, and where its own levels pointed to a narrower gap. So a place that symmetry doesn't fix is usually taken from those bands, and is only rough.", "Coordinates of k are in the reciprocal axes of the conventional cell."], "structure": {"cell": {"a": 4.62, "c": 7.644}, "sites": [["Mg", "1a", 0, 0, 0], ["Mg", "2d", "1/3", "2/3", 0.3366], ["C", "1b", 0, 0, 0.5], ["C", "2d", "1/3", "2/3", 0.8262], ["O", "3f", 0.7221, 0, 0.5], ["O", "6g", 0.0566, 0.3875, 0.8266]], "relaxed_in": "r²SCAN", "starting_structure": "a guess, made by putting other elements into another crystal's structure, and relaxing or resizing it with learned potentials"}, "values": {"band_gap_eV": 6.98, "gap_type": "indirect", "valence_top_at": "K", "conduction_bottom_at": "A", "least_direct_gap_eV": 7.25, "least_direct_gap_at": "near k = (0, 0.02, 0.44)", "band_gap_with_spin_orbit_eV": 6.98}, "ground_state": {"method": "r²SCAN", "program": "dft", "energy_above_hull_meV_per_atom": 28, "band_gap_eV": 5.65, "magnetic_order": "none"}, "notes_on_the_results": {"notes": ["Spin–orbit coupling doesn't change the gap in r²SCAN on this structure, and so is taken not to change HSE06's.", "The remaining notes are on the crystal's structure and ground state.", "The crystal lies 28 meV per atom above another structure of this formula, a measured one (COD 9000971) in space group R-3c."], "on_the_method": {"known_error": "In our tests on 19 crystals other than halides to which it gave over 6 eV, HSE06 missed the measured gap, mostly an edge of absorption, by 0.65 eV on average, and was usually too narrow."}}, "run_times": {"this_property": ["HSE06 single point with band energies (15 atoms, 48 k-points, bands at 6 k-points): 21 s on 16 vCPUs (AMD EPYC).", "r²SCAN+SOC single point with band energies (15 atoms, 75 k-points, with a search for the band edges over many further k-points): 15 s on 16 vCPUs (AMD EPYC).", "Together these used 9.6 vCPU-minutes.", "Of these, the runs added for a study of the band edges with spin–orbit coupling (methods run: r²SCAN+SOC) used 4.0 vCPU-minutes.", "A calculation may also rest on runs that weren't added for it."]}}